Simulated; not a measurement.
{"formula": "BaNiPaSe4", "space_group": "P2_1/m", "property": "orbital make-up of the electronic states", "method": {"name": "r²SCAN+rVV10, with Löwdin's projections of the states", "program": "our DFT code", "known_error": "In our tests on 61 crystals, our DFT code and VASP agreed within 0.05 eV on a centre and 1 point on a share nine times in ten, but another choice of orbitals often changes a share by 10 to 60% of itself, and typically moves a centre by 0.1 eV, or by 0.3 for an early metal's d and 0.7 for a metal's p."}, "notes": ["Our DFT code projects the states on free atoms' orbitals, made orthogonal by Löwdin's method, and our own script averages over energy, so counts and shares are approximate.", "A shell's centre is the mean energy of the middle 80% of its filled states, over all its element's atoms, and its marks are the means around their 10% and 90% points. Its count includes its share of the bonds, so a formally empty shell has one too.", "Energies are from the Fermi level, and states are counted down to −12 eV, or −17 for Ba 5p, Pa 6d and Se 4p. A shell may have gaps between its marks, so its centre is a mean and needn't be a level. Weight in a distant band can pull a mark far out, and the centre too.", "In reality the 5f states of Pa are much changed by spin–orbit coupling and by correlation, which are left out, so their figures are only a rough guide.", "Densities of states are of both spins, and are converged to about 5%, except beside narrow peaks and in dips. Those at the Fermi level are averaged over about 0.1 eV, so beside a steep edge they take in its tail.", "The rest of the states lies in shells that aren't named, such as most elements' outer s, or in no orbital, as between the atoms. Most metals' empty p shells aren't projected on, so their neighbours' counts and shares take in part of that weight.", "The empty d shell of Ba is projected on for the shares, and not for the counts.", "The d shells of Ba and Pa are wide enough to take in part of the neighbours' states, so their weight in the filled states and at the Fermi level can be too high.", "These states are calculated without spin–orbit coupling, which would split Ba 5p and Se 4p.", "The remaining notes are on the crystal's structure and ground state.", "Few compounds of Pa have been made, so a missing competing phase is likelier than usual.", "r²SCAN puts the filled 5f levels of protactinium too high and the empty ones too low, which can close a gap."], "values": {"filled_shells": {"Ba 5p": {"electrons_per_atom": 6.0, "centre_eV": -13.6, "lower_mark_eV": -14.4, "upper_mark_eV": -12.7}, "Ni 3d": {"electrons_per_atom": 8.8, "centre_eV": -1.61, "lower_mark_eV": -3.7, "upper_mark_eV": -0.5}, "Pa 6d": {"electrons_per_atom": 2.8, "centre_eV": null, "lower_mark_eV": null, "upper_mark_eV": -1.2}, "Pa 5f": {"electrons_per_atom": 1.7, "centre_eV": -1.6, "lower_mark_eV": -3.8, "upper_mark_eV": -0.3}, "Se 4p": {"electrons_per_atom": 4.6, "centre_eV": -3.52, "lower_mark_eV": -5.3, "upper_mark_eV": -1.5}}, "states_at_the_fermi_level_per_eV_per_atom": 0.25, "mean_states_per_eV_per_atom_in_ranges_from_the_fermi_level": {"−1.5 to 0 eV": 0.85, "−0.3 to 0 eV": 0.35, "0 to 0.3 eV": 0.3, "0 to 1.5 eV": 1.38}, "shares_at_the_fermi_level_percent": {"Pa 5f": 37, "Ni 3d": 29, "Se 4p": 27, "Pa 6d": 3, "Ba 5d": 1, "the rest": 4}, "states_at_the_fermi_level_per_eV_per_atom_of_its_element": {"Ba 5d": 0.023, "Ni 3d": 0.51, "Pa 6d": 0.054, "Pa 5f": 0.65, "Se 4p": 0.12}}, "structure": {"cell": {"a": 6.651, "b": 6.125, "c": 8.842, "beta": 108.06}, "sites": [["Ba", "2e", 0.2426, 0.25, 0.0552], ["Ni", "2e", 0.7586, 0.25, 0.6645], ["Pa", "2e", 0.2629, 0.25, 0.5596], ["Se", "2e", 0.5797, 0.25, 0.8568], ["Se", "2e", 0.5687, 0.25, 0.4021], ["Se", "4f", 0.0195, 0.511, 0.7149]], "relaxed_in": "r²SCAN+rVV10", "starting_structure": "a calculated one from the Alexandria database"}, "ground_state": {"method": "r²SCAN+rVV10", "program": "our DFT code", "energy_above_hull_meV_per_atom": 48, "magnetic_order": "none"}, "notes_on_the_results": {"notes": ["Part of Pa 6d lies far down, among the s bands, which pull its lower mark down to −13.5 eV, and can pull its centre too, which comes out at −4.90 eV, so neither is given as a value.", "Within 1.5 eV of the Fermi level the density of states, per eV and atom and averaged over about 0.1 eV, is highest (2.33) at +0.65 eV. It stays above half of that from +0.48 to +1.33 eV. Within 1.5 eV of the Fermi level it is lowest (0.25) at the Fermi level."]}, "run_times": {"this_property": ["Our DFT code, r²SCAN+rVV10 single point with density of states, 2 runs (14 atoms, 180 k-points, 968-point k-mesh for the density of states): 2.2 to 2.9 min each on 16 vCPUs (Intel Xeon).", "Of these, the runs added for the analysis of the shells (methods run: r²SCAN+rVV10) used 46 vCPU-minutes.", "Of these, the runs added for the analysis of the Fermi level (methods run: r²SCAN+rVV10) used 36 vCPU-minutes.", "A calculation may also rest on runs that weren't added for it."]}}